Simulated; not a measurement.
{"material": "amorphous Ge₇₉Bi₂₁ oxide", "family": "optical oxide films and glasses", "design": {"base": "Ge", "second": "Bi", "second_percent": 21, "third": null, "third_percent": 0, "fourth": null, "fourth_percent": 0}, "nominal_atomic_percent": {"Bi": 7.25, "Ge": 27.29, "O": 65.46}, "method": "One cell of this glass, which learned potentials quenched from the melt and DFT then relaxed. One cell's values scatter about the glass's. Springs kept the hot anions from pairing. So fast a quench leaves more disorder than a real glass has, and the composition may really crystallise or unmix. VASP then calculated the cells in r²SCAN+rVV10 at one k-point, without spin. A cell counts as relaxed if no force is over 0.15 eV/Å. A learned potential proposes how the ions follow a strain or a field, and directions in which it slides are pinned. That can leave one cell's modulus a fifth too high. The moduli are Voigt's averages, an upper bound. Neighbours are counted within 1.32 times the cation's usual distance to its three nearest anions, and their means are over the cations. The mean bond length averages each kind of bond's median. The formation energy is from the elements' crystals and molecules, whose runs had their own cutoff and k-meshes, with no correction. The electrons' responses are plain r²SCAN's. ε∞ and the Born charges are from our DFT code, by perturbation theory on a 3×3×3 mesh, and the ions' part of κ from its r²SCAN+rVV10 forces at one k-point. For the charges and the ions' part, our DFT code first relaxed each cell's atoms and volume again, in r²SCAN+rVV10. ε∞, the other values and any relaxed structure shown are of the cells as VASP had relaxed them. The spectrum is VASP's, of independent electrons on a 2×2×2 mesh, with the empty bands raised by HSE06's shift. Tauc's line is fitted where α is 30,000 to 200,000 per cm, and no gap is given where it ends well below the cells' lowest transitions. The index is at 633 nm, from our DFT code's ε∞, with that spectrum's dispersion.", "check_against_measurements": {"summary": "Against measurements on dense films and bulk glasses of oxides and oxynitrides, this method's mean error, and its root-mean-square error in a change, were: density 1% low and 5% (45 cases); Young's modulus 18% low and 21% (29 cases); index 1% high and 3% (34 cases); dielectric constant κ 3% low and 37% (76 cases); Tauc gap 13% low and 23% (31 cases, and 1 with no value). Over amorphous materials of all sorts, they were 1% high and 2% for 50 bond lengths, and 1% high and 13% for 53 coordination numbers. No formation energy or thermal conductivity was compared. Those cases had ε∞, the Born charges and the forces from VASP, so the index and κ with our DFT code's haven't been compared with measurements.", "properties": {"density": {"bar": "met", "least_change_taken_as_resolved": "12%"}, "Young's modulus": {"bar": "missed, with an error in a change of 21% (23% among films), against a bar of 11% and 64% for predicting no change", "least_change_taken_as_resolved": "26%"}, "refractive index": {"bar": "missed, with an error in a change of 4.1% among films, against a bar of 3.5% and 19% for predicting no change", "least_change_taken_as_resolved": "7%"}, "dielectric constant κ": {"bar": "missed, with an error in a change of 37% (45% among films), against a bar of 15% and 90% for predicting no change", "least_change_taken_as_resolved": "57%"}, "Tauc gap": {"bar": "missed, with an error in a change of 23%, against a bar of 9% and 39% for predicting no change", "least_change_taken_as_resolved": "26%"}, "mean bond length": {"bar": "missed, with an error in a change of 2.7% among films, against a bar of 2% and 22% for predicting no change", "least_change_taken_as_resolved": "4%"}, "mean coordination number": {"bar": "missed, with an error in a change of 13% (15% among films), against a bar of 10% and 69% for predicting no change", "least_change_taken_as_resolved": "17%"}}}, "atoms_in_the_cell": {"Bi": 6, "Ge": 27, "O": 63}, "density_g_per_cm3": 4.773, "youngs_modulus_gpa": 55.223, "mean_coordination": 4.333, "mean_bond_length_angstrom": 1.853, "formation_energy_ev_per_atom": -1.672, "static_dielectric_constant": 8.482, "refractive_index": 1.806, "tauc_gap_ev": 4.468, "bulk_modulus_gpa": 39.878, "shear_modulus_gpa": 21.755, "electronic_dielectric_constant": 3.162, "hse06_gap_between_levels_at_gamma_ev": 4.854, "failures": [], "structure_from_the_learned_potential": {"cubic_cell_side_angstrom": 11.463, "positions_angstrom": {"Bi": [[0.777, 10.176, 2.682], [3.651, 10.986, 7.842], [6.856, 5.219, 0.821], [2.772, 1.345, 11.423], [11.422, 7.804, 7.246], [9.314, 5.506, 9.286]], "Ge": [[0.445, 5.909, 2.675], [11.448, 11.223, 5.785], [2.656, 6.3, 0.453], [5.099, 3.324, 7.48], [8.279, 11.115, 5.443], [2.065, 4.279, 7.645], [6.52, 8.072, 3.017], [3.214, 6.666, 3.359], [8.31, 3.523, 3.632], [9.098, 2.179, 9.892], [2.72, 9.246, 10.491], [3.715, 3.88, 1.918], [3.279, 7.027, 8.553], [11.293, 2.146, 7.462], [8.441, 0.52, 2.511], [0.311, 4.233, 5.174], [9.244, 5.516, 5.953], [6.046, 1.828, 4.938], [5.521, 1.415, 1.729], [4.155, 9.893, 1.709], [11.065, 9.052, 10.746], [6.147, 6.148, 8.178], [9.287, 7.424, 1.576], [7.864, 7.977, 6.026], [10.794, 0.395, 0.295], [4.849, 8.142, 5.902], [6.11, 1.28, 9.754]], "O": [[4.123, 9.262, 0.077], [1.03, 5.841, 1.007], [9.803, 1.926, 8.31], [5.412, 11.406, 8.889], [6.132, 2.707, 8.723], [3.358, 7.289, 1.716], [6.839, 3.344, 4.573], [10.862, 8.091, 9.347], [7.373, 6.202, 9.376], [4.614, 9.778, 6.388], [0.683, 0.612, 7.195], [3.632, 4.843, 0.406], [0.818, 0.059, 4.288], [6.372, 7.558, 7.059], [8.99, 1.932, 3.355], [2.669, 2.536, 1.774], [10.342, 6.625, 2.734], [6.476, 8.444, 4.796], [7.156, 0.864, 1.38], [3.719, 7.098, 6.808], [11.06, 5.698, 5.94], [0.943, 0.314, 1.052], [4.775, 6.408, 9.224], [4.151, 0.228, 1.389], [9.321, 7.301, 7.042], [0.486, 4.329, 3.436], [5.695, 9.482, 2.357], [0.77, 3.33, 8.386], [9.814, 0.385, 5.806], [2.702, 10.976, 9.987], [8.547, 3.783, 10.229], [8.56, 6.438, 0.356], [2.953, 8.827, 8.717], [4.266, 7.637, 4.286], [0.046, 9.507, 6.034], [8.131, 6.534, 5.028], [2.662, 7.224, 10.444], [6.081, 6.534, 2.338], [3.514, 3.494, 8.222], [2.804, 9.804, 2.778], [3.498, 4.929, 3.306], [7.814, 1.004, 10.078], [8.318, 9.63, 6.354], [1.232, 9.116, 11.437], [11.18, 2.729, 5.82], [8.12, 10.781, 3.73], [10.636, 10.728, 10.429], [5.454, 1.031, 3.518], [7.025, 0.754, 5.931], [4.803, 2.266, 6.115], [10.38, 1.937, 11.103], [8.205, 8.334, 2.585], [8.183, 4.334, 2.128], [9.819, 11.332, 1.653], [1.945, 4.321, 5.906], [8.8, 4.664, 7.403], [5.358, 3.208, 1.916], [1.915, 5.887, 8.347], [9.473, 4.288, 4.665], [5.184, 1.721, 11.206], [5.804, 4.862, 7.043], [10.265, 8.62, 0.766], [1.493, 6.92, 3.696]]}}, "structure_relaxed_by_dft": {"cubic_cell_side_angstrom": 11.368, "positions_angstrom": {"Bi": [[0.747, 10.069, 2.678], [3.556, 10.992, 7.714], [6.795, 5.122, 0.758], [2.713, 1.386, 11.347], [0.029, 7.713, 7.114], [9.273, 5.498, 9.273]], "Ge": [[0.439, 5.849, 2.645], [0.022, 11.128, 5.7], [2.646, 6.266, 0.417], [5.053, 3.308, 7.426], [8.221, 11.027, 5.458], [2.025, 4.223, 7.581], [6.45, 7.992, 2.987], [3.187, 6.655, 3.331], [8.25, 3.488, 3.602], [8.996, 2.168, 9.846], [2.683, 9.245, 10.364], [3.704, 3.869, 1.94], [3.213, 6.999, 8.465], [11.175, 2.079, 7.417], [8.362, 0.458, 2.515], [0.312, 4.147, 5.105], [9.183, 5.45, 5.942], [5.991, 1.817, 4.909], [5.472, 1.398, 1.698], [4.102, 9.792, 1.682], [10.976, 8.965, 10.634], [6.094, 6.113, 8.125], [9.208, 7.33, 1.551], [7.812, 7.913, 5.991], [10.709, 0.386, 0.296], [4.825, 8.129, 5.851], [6.043, 1.263, 9.68]], "O": [[4.103, 9.229, 0.019], [1.022, 5.794, 0.976], [9.688, 1.855, 8.268], [5.321, 11.313, 8.811], [6.105, 2.708, 8.666], [3.336, 7.273, 1.679], [6.778, 3.346, 4.561], [10.814, 7.993, 9.234], [7.31, 6.191, 9.333], [4.563, 9.775, 6.295], [0.715, 0.557, 7.158], [3.636, 4.808, 0.399], [0.835, 0.146, 4.21], [6.312, 7.535, 7.026], [8.889, 1.868, 3.384], [2.643, 2.533, 1.828], [10.235, 6.549, 2.747], [6.454, 8.413, 4.763], [7.102, 0.804, 1.357], [3.654, 7.083, 6.715], [11.013, 5.634, 5.903], [0.956, 0.305, 1.048], [4.7, 6.355, 9.144], [4.077, 0.232, 1.374], [9.276, 7.211, 6.999], [0.516, 4.253, 3.37], [5.665, 9.412, 2.3], [0.73, 3.282, 8.344], [9.758, 0.386, 5.823], [2.615, 10.974, 9.867], [8.442, 3.769, 10.216], [8.54, 6.339, 0.295], [2.878, 8.812, 8.594], [4.276, 7.623, 4.218], [0.078, 9.388, 5.805], [8.051, 6.451, 5.005], [2.603, 7.191, 10.317], [6.025, 6.446, 2.303], [3.475, 3.46, 8.204], [2.789, 9.703, 2.8], [3.488, 4.924, 3.319], [7.739, 0.96, 10.022], [8.276, 9.551, 6.383], [1.226, 9.081, 11.353], [11.097, 2.643, 5.765], [8.08, 10.629, 3.752], [10.522, 10.64, 10.321], [5.42, 1.004, 3.489], [6.968, 0.766, 5.933], [4.721, 2.231, 6.078], [10.298, 1.947, 11.048], [8.132, 8.263, 2.536], [8.163, 4.263, 2.073], [9.767, 11.2, 1.67], [1.956, 4.224, 5.838], [8.758, 4.58, 7.391], [5.354, 3.202, 1.921], [1.843, 5.852, 8.238], [9.439, 4.24, 4.631], [5.133, 1.748, 11.133], [5.747, 4.844, 6.961], [10.214, 8.52, 0.766], [1.465, 6.892, 3.671]]}}, "run_times": ["r²SCAN response to a field in our DFT code, 8 runs (96 to 101 atoms): 29 to 41 s each on one H100.", "r²SCAN+rVV10 relaxation in our DFT code, 4 runs (96 to 101 atoms): 73 to 187 s each on 8 vCPUs (Intel Xeon).", "r²SCAN+rVV10 force constants in our DFT code, along moves proposed by the learned potential PET-MAD-S 1.6, 4 runs (96 to 101 atoms): 140 to 257 s each on 8 vCPUs (AMD EPYC, Intel Xeon)."]}